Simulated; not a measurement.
{"formula": "Sr2Zn7In", "space_group": "P-4m2", "property": "Bader charges", "method": {"name": "r²SCAN, with Bader's analysis of the density", "program": "our DFT code", "known_error": "In our tests on over 100 crystals, our DFT code's and VASP's mean charges of an element differed by 0.01 e in the median, and by about 0.3 e at most, in perchlorates, where our DFT code's match a calculation with all the electrons."}, "notes": ["Sites are numbered by element in the order of the structure's list, and are given only where an element's atoms differ by 0.05 e or more.", "A Bader charge is not an oxidation state: in a salt it's usually smaller, and in an alloy it also counts how the atoms share the space.", "Our own script averages the atoms' charges, and gives any maximum of the density on a bond between two like atoms of a non-metal or metalloid to those atoms.", "Electrons between the atoms, as in an electride, count as an atom's unless the density has a maximum there."], "values": {"mean_charges_e": {"Sr": 1.37, "Zn": -0.36, "In": -0.22}, "charges_of_unlike_sites_e": {"Zn1": -0.26, "Zn2": -0.26, "Zn3": -0.23, "Zn4": -0.45, "Zn5": -0.43}, "mean_basin_volumes_Å3": {"Sr": 19.6, "Zn": 20.6, "In": 25.5}}, "structure": {"cell": {"a": 4.368, "c": 10.951}, "sites": [["Sr", "2g", 0, 0.5, 0.241], ["Zn", "1a", 0, 0, 0], ["Zn", "1b", 0.5, 0.5, 0], ["Zn", "1c", 0.5, 0.5, 0.5], ["Zn", "2g", 0, 0.5, 0.645], ["Zn", "2g", 0, 0.5, 0.878], ["In", "1d", 0, 0, 0.5]], "relaxed_in": "r²SCAN", "starting_structure": "a calculated one from the Alexandria database"}, "ground_state": {"method": "r²SCAN", "program": "our DFT code", "energy_above_hull_meV_per_atom": 43, "magnetic_order": "none"}, "run_times": {"this_property": ["Our DFT code, r²SCAN single point with Bader charges (10 atoms, 432 k-points): 56 s on 4 vCPUs (Intel Xeon)."]}}